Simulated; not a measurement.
{"formula": "VBe2", "space_group": "P6_3/mmc", "property": "orbital make-up of the electronic states", "method": {"name": "r²SCAN, with Löwdin's projections of the states", "program": "our DFT code", "known_error": "In our tests on 61 crystals, our DFT code and VASP agreed within 0.05 eV on a centre and 1 point on a share nine times in ten, but another choice of orbitals often changes a share by 10 to 60% of itself, and typically moves a centre by 0.1 eV, or by 0.3 for an early metal's d and 0.7 for a metal's p."}, "notes": ["Our DFT code projects the states on free atoms' orbitals, made orthogonal by Löwdin's method, and our own script averages over energy, so counts and shares are approximate.", "A shell's centre is the mean energy of the middle 80% of its filled states, over all its element's atoms, and its marks are the means around their 10% and 90% points. Its count includes its share of the bonds, so a formally empty shell has one too.", "Energies are from the Fermi level, and states are counted down to −17 eV. A shell may have gaps between its marks, so its centre is a mean and needn't be a level. Weight in a distant band can pull a mark far out, and the centre too.", "Densities of states are of both spins, and are converged to about 5%, except beside narrow peaks and in dips. Those at the Fermi level are averaged over about 0.1 eV, so beside a steep edge they take in its tail.", "The rest of the states lies in shells that aren't named, such as most elements' outer s, or in no orbital, as between the atoms. Most metals' empty p shells aren't projected on, so their neighbours' counts and shares take in part of that weight."], "caution": "The crystal's structure or ground state is in some doubt; see the notes after the results.", "structure": {"cell": {"a": 4.347, "c": 7.099}, "sites": [["V", "4f", "1/3", "2/3", 0.0654], ["Be", "2a", 0, 0, 0], ["Be", "6h", 0.8297, 0.6594, 0.25]], "relaxed_in": "r²SCAN", "starting_structure": "a calculated one from the Materials Project"}, "values": {"filled_shells": {"V 3d": {"electrons_per_atom": 3.8, "centre_eV": -1.39, "lower_mark_eV": -3.7, "upper_mark_eV": -0.3}}, "states_at_the_fermi_level_per_eV_per_atom": 0.53, "mean_states_per_eV_per_atom_in_ranges_from_the_fermi_level": {"−1.5 to 0 eV": 0.75, "−0.3 to 0 eV": 0.56, "0 to 0.3 eV": 0.54, "0 to 1.5 eV": 0.41}, "shares_at_the_fermi_level_percent": {"V 3d": 77, "the rest": 23}, "states_at_the_fermi_level_per_eV_per_atom_of_its_element": {"V 3d": 1.23}}, "ground_state": {"method": "r²SCAN", "program": "our DFT code", "energy_above_hull_meV_per_atom": 0, "magnetic_order": "antiferromagnetic", "kind_of_order_is_decided_in_this_method": false}, "notes_on_the_results": {"notes": ["Within 1.5 eV of the Fermi level the density of states, per eV and atom and averaged over about 0.1 eV, is highest (1.11) at −1.20 eV. It stays above half of that from −1.78 to −0.18 eV, which reaches beyond those 1.5 eV. Within 1.5 eV of the Fermi level it is lowest (0.27) at +0.80 eV.", "The remaining notes are on the crystal's structure and ground state.", "The magnetic order is undecided, since the lowest states are too close to rank with confidence. DFT often gives a metal weak moments that the real one lacks, so this one's may not be real."]}, "run_times": {"this_property": ["Our DFT code, r²SCAN single point with density of states (12 atoms, 500 k-points, 2,890-point k-mesh for the density of states, spin-polarised): 24 s on 16 vCPUs (AMD EPYC)."]}}